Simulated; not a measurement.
{"step": "the O vacancy + H₂ → 2 H on its cations", "site": "a vacancy of O", "place": "1.4 Å into the amorphous Al₂O₃ from interface 2, amorphous In₃GaZn₂O₈ over amorphous Al₂O₃", "stack": "amorphous Al₂O₃ on amorphous In₃GaZn₂O₈", "series": ["the reactions of one O vacancy (at O194, a vacancy of O) in a stack of amorphous Al₂O₃ on amorphous In₃GaZn₂O₈, by the reagent", "the step the O vacancy + H₂ → 2 H on its cations, at the O vacancy of amorphous Al₂O₃ in a stack of amorphous Al₂O₃ on amorphous In₃GaZn₂O₈, by its depth at interface 2, amorphous In₃GaZn₂O₈ over amorphous Al₂O₃", "the O vacancy + H₂ → 2 H on its cations, at the vacancy that O194 leaves in a stack of amorphous Al₂O₃ on amorphous InGa₃Zn₂O₈, and in stacks made from the same glass, by the channel's share of In among In and Ga"], "model": "The clean cell has 270 atoms and is 11.0 × 11.0 Å in the plane. It repeats 15 Å of amorphous In₃GaZn₂O₈ and 12 Å of amorphous Al₂O₃, with no vacuum. The periodic stack has 15 Å of amorphous In₃GaZn₂O₈ and 12 Å of amorphous Al₂O₃, with two abrupt interfaces and no hydrogen. Both glasses were melted and quenched together, with walls to keep their cations from mixing, on the learned potential NEP89, and then annealed on the learned potential PET-MAD, while a restraint kept the layers from polarising along the normal. This one was chosen from 8 that r²SCAN relaxed, by their energies, gaps, built-in fields and odd coordinations. It was quenched as InGaZnO₄, and In then replaced half of the Ga, evenly in depth and on the sites with more neighbours. r²SCAN aged it by keeping whichever of 882 local disturbances lowered it, and relaxed its atoms and its period at a fixed area. The glass rearranged on that replacement, with atoms moving by up to 2.1 Å, so a site may have other neighbours than in the InGaZnO₄ stack. It is one model of many possible local structures.", "method": "Plane-wave PAW DFT in our DFT code, with waves that fade out about a cutoff of 510 eV and end at 561, the one k-point (¼, ¼, ¼) and 0.01 eV of Gaussian smearing. A model of springs sketched routes for this step, with its possible partners and the sides from which they meet. A learned potential followed those, and proposed 2 routes. The meta-GGA r²SCAN took a single point at each one's top, and relaxed the ends of each, with all atoms free in a fixed lattice. It ran a climbing-image nudged elastic band of five inner images on 1 of them. The screened hybrid HSE06 then relaxed that route's ends and band again. The values in the double range-separated hybrid HISS are single points on HSE06's structures. The values in r²SCAN+rVV10 and the GGA RPBE are single points on r²SCAN's structures. The periodic images of each stage's fitted dipole are removed by this study's own model of layered dielectrics. Every functional's start, top and end were solved with a search for lower electronic states. This is one step at one site of one model, and another mechanism can be lower. The energies have no vibrations, tunnelling or temperature.", "known_errors": "Against 10 measured activation energies of H₂'s reaction with dangling bonds and of the H's loss, with zero-point terms, HSE06 was 0.35 eV off on average (16% of their size). That missed our marks, but beat predicting no change between like cases. The others' mean misses were: HISS 0.36 eV (17%), r²SCAN 0.39 eV (18%). At the Si and Ge of a channel, its barriers counted from H₂ in the gas were on average 0.33 eV too low (21%), and its energies to free an H atom 0.48 eV too high (18%). Some of the measured barriers count from H₂ dissolved in the oxide, which could move that first error by 0.1 eV (6%) either way. Those are all in Si, SiGe, SiC or SiO₂, and no other material's, passivant's or step's energy was checked. In 162 cases drawn at random, a wider search from another seed found a top over 0.1 eV lower in r²SCAN for 11, by up to 1.05 eV (65% of its barrier). In 124 cases, VASP's r²SCAN barrier on the same structures differed by 0.01 eV on average (0.9%). A site alone was relaxed once from the clean stack's structure, with no search for lower forms. ", "notes": ["In r²SCAN another route's start, with the reactants placed otherwise, lies 0.22 eV under this one's, so the barrier from there is that much higher."], "conventions": "The reaction energy is the end's less the start's. Each is this route's own local minimum, with the reactants or the products side by side, and their lowest form can lie well under it. Atoms keep their numbers in the clean stack, but for added ones and the site's own H, which follow those, and z runs across the layers. Each near atom is given in one periodic image, so a bond may cross the cell's edge. An IAO charge is an atom's charge in our DFT code's intrinsic atomic orbitals.", "bonds_in_HSE06": {"broken": ["Zn46–O136", "O97–Al187", "Al160–Al181", "Al165–O222", "H271–H272"], "formed": ["Zn46–O77", "Zn46–O128", "Al160–H272", "Al170–O222", "Al177–H271", "Al177–H272", "Al181–H271"]}, "barrier_eV": {"HSE06": 0.8, "HISS": 0.88, "r²SCAN": 0.68, "r²SCAN+rVV10": 0.67, "RPBE": 0.76}, "reverse_barrier_eV": {"HSE06": 2.26, "HISS": 2.51, "r²SCAN": 2.29, "r²SCAN+rVV10": 2.26, "RPBE": 2.04}, "reaction_energy_eV": {"HSE06": -1.46, "HISS": -1.64, "r²SCAN+rVV10": -1.6, "RPBE": -1.28}, "eV over the neutral site alone and H₂ in the gas": {"start": {"HSE06": 0.81, "HISS": 0.74, "r²SCAN": 0.75, "r²SCAN+rVV10": 0.64, "RPBE": 1.2}, "end": {"HSE06": -0.65, "HISS": -0.89, "r²SCAN": -0.86, "r²SCAN+rVV10": -0.96, "RPBE": -0.08}}, "agreement_of_the_functionals": {"spread_of_the_barrier": "0.21 eV, or 26% of HSE06's barrier", "all_give_the_reaction_energy_one_sign": true}, "paths": {"HSE06": {"distance_along_it_angstrom": [0.0, 0.99, 2.15, 3.17, 4.26, 5.06, 6.13], "uncorrected_energy_eV": [0.0, 0.11, 0.8, -0.77, -1.12, -1.35, -1.46], "lengths_angstrom": {"Zn46–O77": [2.75, 2.19, 2.17, 2.18, 2.17, 2.16, 2.15], "Zn46–O128": [3.17, 2.37, 2.21, 2.16, 2.12, 2.15, 2.17], "Zn46–O136": [2.2, 2.9, 3.0, 3.02, 3.05, 3.04, 3.04], "O97–Al187": [2.01, 2.13, 2.12, 2.14, 2.16, 2.21, 2.57], "Al160–Al181": [2.73, 2.83, 3.14, 3.31, 3.35, 3.34, 3.37], "Al160–H272": [3.08, 2.82, 2.19, 1.74, 1.63, 1.63], "Al165–O222": [2.11, 2.13, 2.15, 2.16, 2.24, 2.45, 2.93], "Al170–O222": [2.81, 2.78, 2.72, 2.76, 2.7, 2.56, 2.09], "Al177–H271": [3.23, 3.13, 2.74, 2.93, 2.24, 1.8, 1.81], "Al177–H272": [2.65, 2.47, 1.97, 1.7, 1.69, 1.77, 1.73], "Al181–H271": [2.21, 2.24, 1.83, 1.69, 1.66, 1.67, 1.66], "H271–H272": [0.75, 0.75, 1.0, 2.08, 2.19, 2.17, 2.18]}}, "r²SCAN": {"distance_along_it_angstrom": [0.0, 0.98, 2.06, 3.13, 4.0, 5.04, 5.89], "uncorrected_energy_eV": [0.0, 0.1, 0.68, -0.89, -1.18, -1.52], "lengths_angstrom": {"Zn46–O77": [2.73, 2.2, 2.18, 2.19, 2.18, 2.17, 2.16], "Zn46–O128": [3.13, 2.36, 2.2, 2.15, 2.12, 2.14, 2.16], "Zn46–O136": [2.21, 2.88, 2.98, 3.01, 3.03, 3.03, 3.03], "O97–Al187": [2.02, 2.12, 2.13, 2.15, 2.15, 2.32, 2.56], "Al160–Al181": [2.75, 2.86, 3.15, 3.33, 3.37, 3.37, 3.4], "Al160–H272": [3.09, 2.8, 2.23, 1.73, 1.64, 1.63], "Al165–O222": [2.14, 2.18, 2.22, 2.22, 2.26, 2.62, 2.94], "Al170–O222": [2.77, 2.73, 2.64, 2.7, 2.66, 2.41, 2.07], "Al177–H271": [3.22, 3.1, 2.74, 2.89, 2.37, 1.8, 1.8], "Al177–H272": [2.64, 2.43, 1.97, 1.69, 1.69, 1.76, 1.74], "Al181–H271": [2.21, 2.22, 1.83, 1.68, 1.66, 1.67, 1.66], "H271–H272": [0.75, 0.76, 0.99, 2.09, 2.21, 2.16, 2.18]}}}, "hydrogen's_vibrations_in_r²SCAN": {"moving_atoms_with_all_others_held": ["H271", "H272"], "harmonic_modes_per_cm": {"start": [453, 507, 646, 682, 844, 4220], "top": ["715i", 836, 1015, 1243, 1469, 1560], "end": [695, 874, 960, 1106, 1786, 1978], "H₂ in the gas": [4437]}, "zero_point_energy_to_add_eV": {"barrier": {"H": -0.076, "D": -0.054}, "top_over_H₂_in_the_gas": {"H": 0.1, "D": 0.07}, "reverse_barrier": {"H": -0.079, "D": -0.056}, "reaction_energy": {"H": 0.003, "D": 0.002}}}, "rates": {"about": "Estimates as (kT/h) exp(−barrier/kT), with any zero-point term above, and with no entropy or tunnelling. They are for atoms that already lie as at that end, so the supply of a reactant isn't in them. A barrier under 0.15 eV has none, nor has a path with no top between its ends, or an end that is held or that lies over a dip. The isotope ratio is from the harmonic partition functions of the modes above. An error of 0.1 eV is a factor of 18 at 125 °C, and of 6 at 400 °C.", "forward at 125 °C": {"log10_per_second": {"HSE06": 3.8, "HISS": 2.7, "r²SCAN": 5.3, "r²SCAN+rVV10": 5.4, "RPBE": 4.3}, "spread_in_decades": 2.7, "rate_over_that_with_D_for_every_moving_H": 2.9}, "forward at 400 °C": {"log10_per_second": {"HSE06": 7.7, "HISS": 7.1, "r²SCAN": 8.6, "r²SCAN+rVV10": 8.7, "RPBE": 8.0}, "spread_in_decades": 1.6, "rate_over_that_with_D_for_every_moving_H": 2.3}, "reverse at 125 °C": {"log10_per_second": {"HSE06": -14.7, "HISS": -17.9, "r²SCAN": -15.1, "r²SCAN+rVV10": -14.7, "RPBE": -11.9}, "spread_in_decades": 6.0, "rate_over_that_with_D_for_every_moving_H": 2.2}, "reverse at 400 °C": {"log10_per_second": {"HSE06": -3.2, "HISS": -5.1, "r²SCAN": -3.4, "r²SCAN+rVV10": -3.2, "RPBE": -1.5}, "spread_in_decades": 3.6, "rate_over_that_with_D_for_every_moving_H": 1.7}}, "electrons_in_HSE06": {"gap of amorphous In₃GaZn₂O₈, eV": 2.26, "start": {"iao_charges": {"H271": 0.03, "H272": 0.05, "Al177": 1.0, "Al181": 1.04, "Al160": 1.04}, "localised orbitals over the valence edge of amorphous In₃GaZn₂O₈": [{"eV": 0.81, "spin": "both", "filling": 1.0, "largest_shares": {"Al177": 0.2, "Al160": 0.17, "Al181": 0.16, "O73": 0.1}}]}, "top": {"iao_charges": {"H271": -0.14, "H272": 0.02, "Al177": 1.02, "Al181": 1.23, "Al160": 1.03}, "localised orbitals over the valence edge of amorphous In₃GaZn₂O₈": [{"eV": 1.54, "spin": "both", "filling": 1.0, "largest_shares": {"H271": 0.2, "H272": 0.17, "Al160": 0.15, "Al177": 0.13}}]}, "end": {"iao_charges": {"H271": -0.28, "H272": -0.26, "Al177": 1.21, "Al181": 1.24, "Al160": 1.22}}}, "ends_in_HSE06": {"start": [{"atom": "H271", "bonds_angstrom": {"H272": 0.751}}, {"atom": "H272", "bonds_angstrom": {"H271": 0.751}}, {"atom": "Al177", "bonds_angstrom": {"O222": 1.745, "O214": 1.777, "O267": 1.813, "Al160": 2.808}, "bond_angles_degrees": [81.6, 103.4, 105.2, 109.4, 121.3, 135.5]}, {"atom": "Al181", "bonds_angstrom": {"O114": 1.756, "O135": 1.757, "O208": 1.783, "Al160": 2.73}, "bond_angles_degrees": [84.3, 99.6, 101.7, 102.3, 120.1, 142.5]}, {"atom": "Al160", "bonds_angstrom": {"O73": 1.697, "O89": 1.769, "O244": 1.794, "Al181": 2.73, "Al177": 2.808}}], "end": [{"atom": "H271", "bonds_angstrom": {"Al181": 1.661, "Al177": 1.811}, "bond_angles_degrees": [142.5]}, {"atom": "H272", "bonds_angstrom": {"Al160": 1.631, "Al177": 1.735}, "bond_angles_degrees": [129.1]}, {"atom": "Al177", "bonds_angstrom": {"H272": 1.735, "O222": 1.744, "O214": 1.775, "H271": 1.811, "O267": 1.83}}, {"atom": "Al181", "bonds_angstrom": {"H271": 1.661, "O114": 1.726, "O135": 1.729, "O208": 1.769}, "bond_angles_degrees": [94.5, 99.7, 101.7, 108.6, 119.6, 134.0]}, {"atom": "Al160", "bonds_angstrom": {"H272": 1.631, "O73": 1.684, "O89": 1.753, "O244": 1.792}, "bond_angles_degrees": [89.9, 107.2, 111.9, 113.8, 114.7, 118.9]}]}, "near_atoms_in_HSE06_angstrom": {"start": {"H272": [0.3, -0.35, 1.09], "H271": [-0.12, 0.01, 1.6], "Al181": [-1.2, 1.06, -0.03], "Al177": [1.26, 0.25], "Al160": [-1.12, -1.24, -1.5], "O89": [-0.98, -2.26, -0.06], "O214": [2.4, 0.66, 0.0], "O135": [-2.25, 0.13, 1.04], "O114": [-0.19, 2.33, 0.63], "In28": [1.63, 1.93, 1.54], "Ga5": [-1.98, -1.74, 1.49], "O93": [1.59, -2.05, 1.56], "O267": [1.1, 1.76, -2.3], "O222": [1.93, -1.22, -1.98], "O73": [-2.7, -0.64], "O208": [-2.39, 1.98, -0.99], "O76": [1.79, 0.34, 2.89], "Zn48": [0.78, -1.45, 3.24], "O121": [-1.18, -1.44, 3.21], "O244": [-0.61, -2.25, -2.89], "Al166": [-3.65, 0.79, -1.53], "Al158": [-0.27, 2.49, -3.13], "O97": [1.57, -3.77, -1.13], "Al165": [1.05, -2.98, -2.74], "Al148": [4.19, 1.26, -0.15], "O236": [-1.66, 1.72, -3.82], "Al152": [2.58, 2.81, -2.31], "Al185": [-2.37, 3.67, -1.45], "O77": [1.13, 3.33, 3.04], "Zn46": [-0.81, 4.06, 1.23], "O197": [3.94, 1.71, -1.89], "Al170": [3.32, -3.33, -0.76], "Al162": [3.28, -1.32, -3.2], "Al161": [-1.65, -2.44, -4.4], "O136": [-2.59, 4.58, 0.06], "O255": [-3.43, -2.48, -3.51], "O128": [1.44, -4.9, 2.16], "Al187": [0.8, 5.41, -1.49]}, "top, those over 0.1 Å from the start": {"H272": [0.0, 0.0, 0.0], "H271": [0.02, 0.18, 0.98], "Al181": [-1.26, 1.33, 0.35], "Al177": [1.37, 0.21, -1.4], "O89": [-0.97, -2.14, -0.02], "O135": [-2.32, 0.21, 1.13], "O114": [-0.13, 2.6, 0.66], "O222": [2.04, -1.26, -2.0], "O208": [-2.33, 2.0, -0.9], "Zn48": [0.73, -1.42, 3.17], "Zn46": [-0.15, 4.38], "O136": [-2.69, 4.63, 0.03], "O128": [1.27, -5.01, 2.09], "Al187": [0.74, 5.34, -1.53]}, "end, those over 0.1 Å from the start": {"H272": [0.15, -0.42, -2.15], "H271": [0.06, 0.35, -0.11], "Al181": [-1.17, 1.37, 0.31], "Al177": [1.48, 0.19, -1.22], "Al160": [-1.09, -1.36, -1.66], "O89": [-0.88, -2.05, -0.06], "O214": [2.52, 0.74, 0.11], "O135": [-2.19, 0.27, 1.16], "O114": [-0.13, 2.66, 0.79], "Ga5": [-1.93, -1.64, 1.46], "O93": [1.69, -2.09, 1.52], "O267": [1.19, 1.71, -2.2], "O222": [2.5, -1.17], "O73": [-2.6, -0.61, -1.68], "O208": [-2.27, 1.98, -0.94], "Zn48": [0.79, -1.41, 3.11], "O244": [-0.69, -2.54, -2.95], "Al166": [-3.54, 0.8, -1.52], "Al158": [-0.2, 2.35, -3.08], "O97": [1.51, -3.57, -1.22], "Al165": [0.93, -3.31, -2.86], "Al148": [4.29, 1.33, -0.11], "O236": [-1.59, 1.63, -3.8], "Al152": [2.67, 2.8, -2.25], "O77": [1.17, 3.43, 3.05], "Zn46": [-0.13, 4.44, 1.68], "Al170": [3.21, -2.98, -0.83], "Al162": [3.4, -1.36, -3.13], "Al161": [-1.68, -2.53, -4.47], "O136": [-2.69, 4.61, 0.04], "O128": [1.26, -4.95, 2.08], "Al187": [0.59, 5.06, -1.54]}}, "run_times": ["r²SCAN relaxation in our DFT code (270 atoms): 64 s on 16 vCPUs (AMD EPYC).", "r²SCAN single point with a search for lower states in our DFT code, 5 runs (269 to 271 atoms): 129 to 442 s each on 16 vCPUs (AMD EPYC, Intel Xeon).", "sketches of the reaction's routes from a model of springs: 5 s on 2 vCPUs (AMD EPYC).", "searches for saddles and their ends with a learned potential, and not DFT (271 atoms): 41 s on one shared H100.", "r²SCAN single point in our DFT code, 2 runs (271 atoms): 58 to 63 s each on 16 vCPUs (AMD EPYC, Intel Xeon).", "r²SCAN relaxation of a reaction's end in our DFT code, 5 runs (269 to 271 atoms): 73 to 170 s each on 16 vCPUs (AMD EPYC, Intel Xeon).", "r²SCAN elastic band in our DFT code (271 atoms): 992 s on 16 vCPUs (AMD EPYC).", "HSE06 relaxation in our DFT code (270 atoms): 32 s on one H200.", "HSE06 single point with a search for lower states in our DFT code (270 atoms): 598 s on 32 vCPUs (AMD EPYC).", "HSE06 relaxation of a reaction's end in our DFT code, 3 runs (269 to 271 atoms): 15 to 28 s each on one H200.", "HSE06 elastic band in our DFT code (271 atoms): 129 s on one H200.", "HSE06 single point with a search for lower states in our DFT code, 4 runs (269 to 271 atoms): 36 to 44 s each on one H200.", "HISS single point with a search for lower states in our DFT code, 4 runs (269 to 271 atoms): 55 to 100 s each on one H200.", "HISS single point with a search for lower states in our DFT code (270 atoms): 909 s on 32 vCPUs (Intel Xeon).", "RPBE single point with a search for lower states in our DFT code, 5 runs (269 to 271 atoms): 102 to 141 s each on 16 vCPUs (AMD EPYC, Intel Xeon).", "r²SCAN+rVV10 single point with a search for lower states in our DFT code, 5 runs (269 to 271 atoms): 184 to 274 s each on 16 vCPUs (AMD EPYC, Intel Xeon).", "r²SCAN displacements of hydrogen in our DFT code, 3 runs (271 atoms): 370 to 698 s each on 16 vCPUs (AMD EPYC, Intel Xeon)."]}